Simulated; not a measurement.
{"formula": "Bi3O4F", "space_group": "C2", "property": "relaxed structure and formation energy", "method": {"name": "r²SCAN", "program": "dft", "known_error": "On oxides and halides in our tests, it missed measured formation enthalpies by 0.07 eV per atom and volumes by 1% on average. Its competing phases and elements may have used any of our builds. Put on one zero, their energies agreed within 0.13 meV per atom in nine of ten, but about one magnetic run in fifty ended in another state."}, "notes": ["A learned potential took the relaxation's first steps, and DFT finished it. No distortion of lower symmetry was looked for, except any that an order of spins or orbitals brings, so the crystal may be unstable against one.", "The values with spin–orbit coupling rest on a further run, with no atom moved. All the others leave it out. In our tests on four compounds of Pb, formation energies lay 0.12 eV per atom below measured enthalpies on average without the coupling, and 0.03 below with it.", "The hull is built from a list of measured and predicted phases of these elements, in the same method. Most of those were relaxed by a learned potential and then loosely by DFT, which in a few left the potential's cell as it was.", "Without spin–orbit coupling, which lowers free atoms of Tl, Pb, Bi and Po, the cohesive energy is too high.", "A label such as Bi1 counts that element's sites, in the structure's order.", "The formation energy is relative to rhombohedral Bi, O₂ molecules and F₂ molecules.", "With spin–orbit coupling a gap in r²SCAN is usually too narrow, so it needn't be nearer the real one than the gap without."], "values": {"formation_energy_eV_per_atom": -1.501, "energy_above_hull_meV_per_atom": 31, "cohesive_energy_eV_per_atom": 3.89, "band_gap_eV": 2.97, "gap_is_direct": false, "least_direct_gap_eV": 3.04, "density_g_per_cm3": 8.35, "volume_Å3_per_atom": 17.64, "magnetic_order": "none", "formation_energy_with_spin_orbit_eV_per_atom": -1.337, "band_gap_with_spin_orbit_eV": 2.68, "least_direct_gap_with_spin_orbit_eV": 2.74, "dimensions_of_bonding": 3, "is_polar": true, "nearest_neighbours_Å": {"Bi–O": 2.08, "Bi–F": 2.51}, "neighbours": {"Bi1 and Bi2": "8 O (4 at 2.20 to 2.36 and 4 at 2.65 to 2.96 Å)", "Bi3": "3 O (1 at 2.09, 1 at 2.10 and 1 at 2.16 Å) and 2 F at 2.58 and 2.90 Å [distorted BiO₃ trigonal pyramid]", "Bi4": "3 O (1 at 2.08, 1 at 2.10 and 1 at 2.16 Å) and 1 F at 2.51 Å [distorted BiO₃ trigonal pyramid]", "O1 and O2": "3 Bi at 2.08 to 2.36 Å", "O3 and O4": "4 Bi (2 at 2.09 to 2.16 and 2 at 2.65 to 2.96 Å, the nearest two 120 to 124° apart)", "F": "3 Bi (1 at 2.51, 1 at 2.58 and 1 at 2.90 Å, the nearest two 165° apart)"}, "shortest_distances_of_other_pairs_Å": {"Bi–Bi": 3.69}, "lowest_mixture_of_other_formulas": [{"formula": "Bi2O3", "space_group": "P2_1/c", "share_of_atoms": 0.625, "formation_energy_eV_per_atom": -1.284, "structure_is_from": "the Materials Project"}, {"formula": "BiOF", "space_group": "P4/nmm", "share_of_atoms": 0.375, "formation_energy_eV_per_atom": -1.944, "structure_is_from": "the Materials Project"}], "energy_above_that_mixture_meV_per_atom": 31}, "structure": {"cell": {"a": 17.62, "b": 5.654, "c": 5.755, "beta": 100.12}, "sites": [["Bi", "2a", 0, 0, 0], ["Bi", "2b", 0, 0.4157, 0.5], ["Bi", "4c", 0.1565, 0.9196, 0.5368], ["Bi", "4c", 0.1569, 0.5017, 0.0297], ["O", "4c", 0.0689, 0.1409, 0.3618], ["O", "4c", 0.0705, 0.278, 0.8612], ["O", "4c", 0.0999, 0.7582, 0.7998], ["O", "4c", 0.1035, 0.6661, 0.2984], ["F", "4c", 0.248, 0.5203, 0.7403]], "relaxed_in": "r²SCAN", "before_relaxation": {"source": "a calculated one from the Alexandria database", "space_group": "C2", "cell": {"a": 17.663, "b": 5.815, "c": 5.811, "beta": 98.38}, "sites": [["Bi", "2a", 0, 0, 0], ["Bi", "2b", 0, 0.4117, 0.5], ["Bi", "4c", 0.154, 0.9171, 0.5316], ["Bi", "4c", 0.1555, 0.5037, 0.0204], ["O", "4c", 0.069, 0.14, 0.3515], ["O", "4c", 0.073, 0.274, 0.8491], ["O", "4c", 0.0955, 0.7606, 0.8009], ["O", "4c", 0.1016, 0.6607, 0.2997], ["F", "4c", 0.2485, 0.5583, 0.7377]]}}, "notes_on_the_results": {"notes": ["Through their 8 O, Bi1 and Bi2 each share edges with 8 Bi, and corners with 4 Bi. Through its 3 O and 2 F, Bi3 shares edges with 3 Bi, and corners with 6 Bi (Bi–O/F–Bi 107 to 165°). Through its 3 O and 1 F, Bi4 shares edges with 3 Bi, and corners with 4 Bi (Bi–O/F–Bi 119 to 165°).", "Another structure of this formula, one from the Materials Project in space group P2/c, lies 17 meV per atom below the crystal. That structure has a formation energy of −1.518 eV per atom and 18.1 Å³ per atom, and is listed with 16 atoms in its primitive cell. On its own mesh of k-points, that structure's gap is 2.8 eV in r²SCAN.", "No moments survive from a start with parallel spins.", "The band gap is indirect, from the zone-boundary point k = (0.5, 0.5, 0) to the zone-boundary point k = (1, 0, 0). The least direct gap lies at the zone-boundary point k = (1, 0, 0). Here k is in the reciprocal axes of the conventional cell.", "Without spin–orbit coupling, a wide gap in r²SCAN of an oxide of Bi is typically within about 10% of the measured edge of absorption."]}, "run_times": {"relaxation_and_ground_state": ["The learned potential PET-MAD, first guess at the structure, which DFT may not use (16 atoms): 15 s on 4 vCPUs (AMD EPYC).", "r²SCAN single point, 2 runs (16 atoms): 10 s (24 k-points) and 21 s (36 k-points, spin-polarised) on 4 vCPUs.", "r²SCAN relaxation, 2 runs (16 atoms): 14 s (36 k-points, 9 steps) and 16 s (147 k-points, 2 steps) on 16 vCPUs.", "r²SCAN single point with band energies (16 atoms, 36 k-points, bands at 87 k-points): 16 s on 16 vCPUs (AMD EPYC).", "r²SCAN single point with band energies, 2 runs (16 atoms, 36 k-points): 20 s (bands at 15 k-points) and 22 s (bands at 22 k-points) on 4 vCPUs.", "r²SCAN+SOC single point with band energies, 2 runs (16 atoms, 24 k-points): 18 s (bands at 10 k-points) and 25 s (with a search for the band edges over many further k-points) on 16 vCPUs (AMD EPYC).", "Together these used 30 vCPU-minutes."]}}